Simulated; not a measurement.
{"property": "XPS core-level shifts at a defect", "host": "wurtzite GaN", "formula": "GaN", "space_group": "P6_3mc", "defect": "Ca on a site of Ga next to F on a site of N", "symbol": "Ca_Ga–F_N(+1)", "charge": 1, "series": ["Core-level shifts of Ca in wurtzite GaN", "Core-level shifts of F in wurtzite GaN", "Core-level shifts of the host's atoms around a guest on a site of Ga next to F on a site of N in wurtzite GaN"], "method": "Every value is calculated by DFT, and not measured, in the plane-wave PAW program VASP 6.6.1. The cell has 156 sites, on a lattice from r²SCAN in our DFT code, with one mean-value k-point, a cutoff of 410 eV, a finer grid for the density than usual and the PAW files Ca_sv, F, Ga_d_GW and N. The start is the lowest state of this charge in an earlier search of many sites, shapes and spins, in r²SCAN and HSE06. Its relaxation is in the meta-GGA r²SCAN, as a closed shell. That state's bonds, charges and core levels are used to choose at most three atoms, within 5.5 Å of the defect. On that structure, r²SCAN, the screened hybrid HSE06 and the GGA PBEsol give each one's binding energy as the difference of two total energies (ΔSCF), without and with a whole core hole. Its electron leaves the cell, the valence electrons relax, and the atoms and the other core electrons are held. The hole has no spin, and there is no spin–orbit coupling. Such an energy holds a constant of the PAW file, so only its shift is given, from a reference in the same supercell. Our own code aligns each cell with the perfect one by its far atoms' core levels, and takes out the potential of a charged defect's images, as Kumagai and Oba's point charges (Phys. Rev. B 89, 195205) in the crystal's calculated static permittivity. Bader charges are from critic2, with the smooth valence density summed in the whole density's basins, so they can differ from all-electron ones. The warm-ups start from neutral atoms' density, which in a charged cell draws a harmless warning from VASP's mixer (BRMIX).", "definitions": "A positive shift is to a higher binding energy. It's that between two peaks of one sample, with one Fermi level, in the limit of few defects. A defect that moves the Fermi level also moves all the peaks together, which isn't counted. A charged defect's own potential is counted, with no screening by free carriers or by a nearby defect of the other sign. The initial-state part is from the Kohn–Sham core level in the ground state, and the screening part is the rest, which is negative where the electrons screen the hole better than at the reference. The final state is the one that an SCF with a closed shell reached, and there are no satellites, widths or intensities. Few atoms lie beside a dilute defect, so a shift doesn't show that its peak could be seen. A small v is a vacancy.", "lab_check": "This method missed its lab check, whose mark was a mean miss of 25%. On 36 shifts of a host's atom with one or two known bonds changed, r²SCAN's mean miss was 0.63 eV, or 56% of the measured shifts' mean size (59% in HSE06 and 52% in PBEsol). Of the 34 that were measured at 0.3 eV or more, it gave 33 the right sign and 1 almost no shift, but it gave the smaller shift of Si–H in silicon the wrong sign. All are lines of O, C, Si, Ge or As, so no metal's line was checked, and none was measured at a lone defect in a bulk crystal. They are of the same bond at a surface, at an interface or in a film, where its strain, screening and charge differ. Our shift was too large in 13 of the 14 where our defect was charged (mostly O–H), and too small in 15 of the 22 where it was neutral. On 6 shifts between two forms of a guest, mostly in heavily doped or implanted samples, r²SCAN's mean miss was 2.55 eV (89%), with every sign right. Most of that miss is from two shifts in SiO₂ between forms of opposite charge, which it made about 2.5 times too large.", "known_error": "In our tests in r²SCAN, a cell about twice as large moved 35 shifts at 16 charged defects by a mean 0.02 eV (1.5% of their mean size) and at most 0.08, and 12 shifts at 6 neutral ones by a mean 0.04 eV (6%) and at most 0.15, at a deep defect in silicon. A cutoff of 600 eV with harder PAW files for the light elements moved 20 shifts by a mean 0.01 eV (0.7%). Like atoms' core levels in the perfect cells differ by up to 0.04 eV, and mostly by under 0.01, so a shift of under 0.1 eV means little. Searching 61 defects again, with three times the random moves, found a lower state at 7 of their 183 stable charges (4%).", "lines": [{"line": "Ca 2p", "atom": "Ca1", "which": "the defect's own Ca", "neighbours_in_r²SCAN": "3 N at 2.21 to 2.24 Å and 1 F at 2.22 Å", "Bader_charge_in_r²SCAN_e": 1.46, "against": "the line of Ca_Ga(-1) in the same crystal", "shift_eV": {"r²SCAN": 1.62, "HSE06": 1.66, "PBEsol": 1.56}, "agreement_between_methods": "The three methods agree on the sign. They span 0.10 eV, or 6% of their mean size.", "parts_in_r²SCAN_eV": {"initial_state": 1.61, "screening": 0.01}, "alignment_and_images_included_in_r²SCAN_eV": 0.65, "reference_sites_in_r²SCAN": [{"neighbours": "4 N at 2.22 to 2.24 Å", "Bader_charge_e": 1.43}]}, {"line": "F 1s", "atom": "F2", "which": "the defect's own F", "neighbours_in_r²SCAN": "3 Ga at 2.13 to 2.23 Å and 1 Ca at 2.22 Å", "Bader_charge_in_r²SCAN_e": -0.83, "against": "the line of F_N(+2) in the same crystal", "shift_eV": {"r²SCAN": -0.15, "HSE06": -0.14, "PBEsol": -0.13}, "agreement_between_methods": "The three methods agree on the sign. They span 0.02 eV, or 14% of their mean size.", "parts_in_r²SCAN_eV": {"initial_state": -0.43, "screening": 0.28}, "alignment_and_images_included_in_r²SCAN_eV": -0.32, "reference_sites_in_r²SCAN": [{"neighbours": "4 Ga at 2.19 to 2.28 Å", "Bader_charge_e": -0.83}]}, {"line": "N 1s", "atom": "N5", "which": "the N whose bonds the defect changes most, or one of several such, which is on or near a site of its own, 2.2 Å from the nearest part of the defect", "neighbours_in_r²SCAN": "3 Ga at 1.89 to 1.90 Å and 1 Ca at 2.21 Å", "Bader_charge_in_r²SCAN_e": -1.67, "against": "the line of N in the perfect crystal", "shift_eV": {"r²SCAN": -0.59, "HSE06": -0.6, "PBEsol": -0.56}, "agreement_between_methods": "The three methods agree on the sign. They span 0.04 eV, or 7% of their mean size.", "parts_in_r²SCAN_eV": {"initial_state": -0.7, "screening": 0.11}, "alignment_and_images_included_in_r²SCAN_eV": 0.32, "reference_sites_in_r²SCAN": [{"neighbours": "4 Ga at 1.95 Å", "Bader_charge_e": -1.61}]}], "structure_in_r²SCAN": {"shape": "One Ca lies on a 4-fold site of Ga, with 3 N at 2.21 to 2.24 Å and 1 F at 2.22 Å. One F lies 0.43 Å from a 4-fold site of N, with 3 Ga at 2.13 to 2.23 Å and 1 Ca at 2.22 Å. Those two atoms are 2.22 Å apart.", "largest_force_eV_per_Å": 0.04, "triplet_above_the_closed_shell_at_this_structure_and_k_point_eV": 3.05, "nearest_and_most_shifted_atoms": {"columns": "atom, x, y and z (Å from the defect's middle), Bader charge (e), and initial-state shift (eV; Ca 2p, F 1s, Ga 2p and N 1s) from its own site in the perfect crystal, or for one of the defect's own atoms from its reference", "rows": ["Ca1 -0.921 0.529 0.320 +1.46 +1.61", "F2 0.921 -0.529 -0.320 -0.83 -0.43", "Ga3 0.591 -2.459 0.523 +1.61 +1.29", "Ga4 2.432 0.714 0.531 +1.61 +1.28", "N5 -2.818 -0.435 -0.270 -1.67 -0.70", "N6 -1.027 2.656 -0.266 -1.67 -0.68", "Ga7 0.588 -0.339 -2.520 +1.60 +1.28", "N8 -1.026 0.590 2.555 -1.67 -0.58", "N9 2.191 -3.118 -0.206 -1.60 +0.61", "N10 3.802 -0.338 -0.207 -1.60 +0.61", "N11 2.187 0.607 -2.808 -1.61 +0.66", "N12 0.566 -2.198 -2.807 -1.61 +0.65", "N13 -1.041 0.603 -2.725 -1.62 +0.80", "Ga14 -2.692 -0.358 -2.160 +1.61 +0.18", "Ga15 -1.034 2.512 -2.156 +1.61 +0.18", "N16 0.563 -2.161 2.393 -1.61 +0.69", "N17 2.155 0.590 2.400 -1.60 +0.70", "N18 2.140 2.430 -0.205 -1.61 +0.73", "N19 -1.044 -3.064 -0.207 -1.61 +0.73"]}, "references": {"Ca_Ga(-1)": "One Ca lies on a 4-fold site of Ga, with 4 N at 2.22 to 2.24 Å.", "F_N(+2)": "One F lies on a 4-fold site of N, with 4 Ga at 2.19 to 2.28 Å."}, "primitive_cell_Å": ["3.1839 0.0000 0.0000", "-1.5920 2.7574 0.0000", "0.0000 0.0000 5.1846"], "supercell_matrix": [[3, -1, 1], [-2, -3, 2], [1, -2, -2]], "nearest_image_Å": 12.6}, "run_times": ["r²SCAN relaxation in VASP, with core levels and a triplet's single point, 3 runs (156 atoms): 1,083 to 1,129 s each on 16 vCPUs (AMD EPYC, Intel Xeon).", "r²SCAN relaxation of the perfect cell in VASP, with core levels (156 atoms): 701 s on 16 vCPUs (AMD EPYC).", "r²SCAN single point in VASP, and its Bader charges in critic2, 4 runs (156 atoms): 464 to 934 s each on 16 vCPUs (AMD EPYC, Intel Xeon).", "r²SCAN single points without a core hole and with each, in VASP, from a semilocal warm-up, 4 runs (156 atoms): 970 to 2,614 s each on 16 vCPUs (AMD EPYC, Intel Xeon).", "HSE06 single point without a core hole, in VASP, from a semilocal warm-up, 4 runs (156 atoms): 2,534 to 3,532 s each on 16 vCPUs (AMD EPYC, Intel Xeon).", "HSE06 single point with a core hole, in VASP, from a semilocal warm-up, 6 runs (156 atoms): 1,786 to 3,754 s each on 16 vCPUs (AMD EPYC, Intel Xeon).", "PBEsol single points without a core hole and with each, in VASP, from a semilocal warm-up, 4 runs (156 atoms): 424 to 1,977 s each on 16 vCPUs (AMD EPYC, Intel Xeon).", "PBEsol single point without a core hole, in VASP, from a semilocal warm-up (156 atoms): 181 s on 16 vCPUs (Intel Xeon)."]}